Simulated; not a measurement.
{"series": "A free film of monoclinic (P2₁/c) Hf0.5Zr0.5O2 with (-111) faces, 8 layers of cations thick, bare", "what_changes": "the strain", "about": "These values are gathered from the members' own records, and the series may have further members that aren't given here. A pair of members is compared in the methods that have both. The methods disagree on it if two put it in opposite orders, each by more than any stated margin, and it's otherwise too close to tell if one is within that margin. Signs are counted likewise. A percentage is null where the mean size is within the margin. Agreement between methods doesn't show that they're right.", "quantities": [{"quantity": "the mean surface energy of its two faces, in J/m²", "methods_and_checks": ["Single points, in VASP unless another code is named, on r²SCAN+rVV10 structures that the learned potential PET-MAD searched, at 0 K with static nuclei. One-shot HSE06 is HSE06's energy and levels on r²SCAN+rVV10's orbitals, without self-consistency. r²SCAN+rVV10's bare surface energies, as means over Wulff shapes, against 17 measured on oxides, nearly all by calorimetry on powders: 28% off on average (our mark is 25%), and 7 are too large in size; the changes between them are 79% off (mark 50%), and 37 of 49 go the right way. This missed our marks. The measurements disagree too: monoclinic ZrO2 has 3.45 J/m² by its heat of solution (Radha et al., 2009), and 1.93 by that of adsorbing water (Drazin and Castro, 2015). r²SCAN+rVV10's shifts of the outer atoms, against 18 from diffraction on TiO2, Al2O3, MgO and ZnO: 64% off on average (our mark is 40%), and 12 are too large in size; 16 of 18 have the right sign. This missed our marks. A search with twice the effort, from another seed, found a lower form, by over 0.02 J/m², in 0 of 40 bare films that keep their phase. The largest gain was 0.00 J/m², or 0% of their mean surface energy. The records give the forms so found, but a film with no such start may have missed as much."], "members": [{"member": "at its crystal's own lattice", "r²SCAN+rVV10": 1.428, "r²SCAN": 1.195, "PBEsol": 1.125, "LDA": 1.34, "one-shot HSE06": 1.08}, {"member": "with its lattice free", "r²SCAN+rVV10": 1.409, "r²SCAN": 1.19, "PBEsol": 1.096, "LDA": 1.267, "one-shot HSE06": 1.067}], "agreement": {"margin": 0.02, "all methods": {"on_each_member's_sign": {"agree": 2, "disagree": 0}, "on_each_pair's_order": {"agree": 0, "disagree": 0, "too_close_to_tell": 1}}, "r²SCAN against r²SCAN+rVV10": {"on_each_member's_sign": {"agree": 2, "disagree": 0}, "on_each_pair's_order": {"agree": 0, "disagree": 0, "too_close_to_tell": 1}, "mean_difference": -0.226, "mean_absolute_difference_as_percent_of_the_mean_size": 15.9, "mean_absolute_difference_in_changes_between_members_as_percent_of_their_mean_size": null}, "PBEsol against r²SCAN+rVV10": {"on_each_member's_sign": {"agree": 2, "disagree": 0}, "on_each_pair's_order": {"agree": 0, "disagree": 0, "too_close_to_tell": 1}, "mean_difference": -0.308, "mean_absolute_difference_as_percent_of_the_mean_size": 21.7, "mean_absolute_difference_in_changes_between_members_as_percent_of_their_mean_size": null}, "LDA against r²SCAN+rVV10": {"on_each_member's_sign": {"agree": 2, "disagree": 0}, "on_each_pair's_order": {"agree": 0, "disagree": 0, "too_close_to_tell": 1}, "mean_difference": -0.115, "mean_absolute_difference_as_percent_of_the_mean_size": 8.1, "mean_absolute_difference_in_changes_between_members_as_percent_of_their_mean_size": null}, "one-shot HSE06 against r²SCAN+rVV10": {"on_each_member's_sign": {"agree": 2, "disagree": 0}, "on_each_pair's_order": {"agree": 0, "disagree": 0, "too_close_to_tell": 1}, "mean_difference": -0.345, "mean_absolute_difference_as_percent_of_the_mean_size": 24.3, "mean_absolute_difference_in_changes_between_members_as_percent_of_their_mean_size": null}}}, {"quantity": "the film's energy over the compound's usual crystal, in meV per cation", "methods_and_checks": ["Single points, in VASP unless another code is named, on r²SCAN+rVV10 structures that the learned potential PET-MAD searched, at 0 K with static nuclei. One-shot HSE06 is HSE06's energy and levels on r²SCAN+rVV10's orbitals, without self-consistency. r²SCAN+rVV10's bare surface energies, as means over Wulff shapes, against 17 measured on oxides, nearly all by calorimetry on powders: 28% off on average (our mark is 25%), and 7 are too large in size; the changes between them are 79% off (mark 50%), and 37 of 49 go the right way. This missed our marks. The measurements disagree too: monoclinic ZrO2 has 3.45 J/m² by its heat of solution (Radha et al., 2009), and 1.93 by that of adsorbing water (Drazin and Castro, 2015). r²SCAN+rVV10's shifts of the outer atoms, against 18 from diffraction on TiO2, Al2O3, MgO and ZnO: 64% off on average (our mark is 40%), and 12 are too large in size; 16 of 18 have the right sign. This missed our marks. A search with twice the effort, from another seed, found a lower form, by over 0.02 J/m², in 0 of 40 bare films that keep their phase. The largest gain was 0.00 J/m², or 0% of their mean surface energy. The records give the forms so found, but a film with no such start may have missed as much."], "members": [{"member": "at its crystal's own lattice", "r²SCAN+rVV10": 245.0, "r²SCAN": 204.9, "PBEsol": 193.0, "LDA": 229.8, "one-shot HSE06": 185.3}, {"member": "with its lattice free", "r²SCAN+rVV10": 241.7, "r²SCAN": 204.2, "PBEsol": 188.0, "LDA": 217.3, "one-shot HSE06": 183.0}], "agreement": {"margin": 3.0, "all methods": {"on_each_member's_sign": {"agree": 2, "disagree": 0}, "on_each_pair's_order": {"agree": 0, "disagree": 0, "too_close_to_tell": 1}}, "r²SCAN against r²SCAN+rVV10": {"on_each_member's_sign": {"agree": 2, "disagree": 0}, "on_each_pair's_order": {"agree": 0, "disagree": 0, "too_close_to_tell": 1}, "mean_difference": -38.8, "mean_absolute_difference_as_percent_of_the_mean_size": 15.9, "mean_absolute_difference_in_changes_between_members_as_percent_of_their_mean_size": 78.8}, "PBEsol against r²SCAN+rVV10": {"on_each_member's_sign": {"agree": 2, "disagree": 0}, "on_each_pair's_order": {"agree": 1, "disagree": 0}, "mean_difference": -52.8, "mean_absolute_difference_as_percent_of_the_mean_size": 21.7, "mean_absolute_difference_in_changes_between_members_as_percent_of_their_mean_size": 51.5}, "LDA against r²SCAN+rVV10": {"on_each_member's_sign": {"agree": 2, "disagree": 0}, "on_each_pair's_order": {"agree": 1, "disagree": 0}, "mean_difference": -19.8, "mean_absolute_difference_as_percent_of_the_mean_size": 8.1, "mean_absolute_difference_in_changes_between_members_as_percent_of_their_mean_size": 278.8}, "one-shot HSE06 against r²SCAN+rVV10": {"on_each_member's_sign": {"agree": 2, "disagree": 0}, "on_each_pair's_order": {"agree": 0, "disagree": 0, "too_close_to_tell": 1}, "mean_difference": -59.2, "mean_absolute_difference_as_percent_of_the_mean_size": 24.3, "mean_absolute_difference_in_changes_between_members_as_percent_of_their_mean_size": 30.3}}}, {"quantity": "the film's gap, in eV", "methods_and_checks": ["Single points, in VASP unless another code is named, on r²SCAN+rVV10 structures that the learned potential PET-MAD searched, at 0 K with static nuclei. One-shot HSE06 is HSE06's energy and levels on r²SCAN+rVV10's orbitals, without self-consistency. The crystals' ionisation energies in HSE06, one-shot or self-consistent, against 9 from photoemission on oxides and GaN: 7% off on average (our mark is 10%), and 3 are too large in size; the changes between them are 71% off (mark 50%), and 24 of 27 go the right way. This missed our marks. A search with twice the effort, from another seed, found a lower form, by over 0.02 J/m², in 0 of 40 bare films that keep their phase. The largest gain was 0.00 J/m², or 0% of their mean surface energy. The records give the forms so found, but a film with no such start may have missed as much. One-shot gaps are wider than self-consistent ones by 10% in TiO2, 32% in CeO2, and within 5% of them in our other compounds that had both."], "members": [{"member": "at its crystal's own lattice", "r²SCAN+rVV10": 3.9, "one-shot HSE06": 5.1}, {"member": "with its lattice free", "r²SCAN+rVV10": 3.89, "one-shot HSE06": 5.09}], "agreement": {"margin": 0.05, "one-shot HSE06 against r²SCAN+rVV10": {"on_each_member's_sign": {"agree": 2, "disagree": 0}, "on_each_pair's_order": {"agree": 0, "disagree": 0, "too_close_to_tell": 1}, "mean_difference": 1.2, "mean_absolute_difference_as_percent_of_the_mean_size": 30.8, "mean_absolute_difference_in_changes_between_members_as_percent_of_their_mean_size": null}}}, {"quantity": "the crystal's ionisation energy through the film's faces, as their mean, in eV", "methods_and_checks": ["Single points, in VASP unless another code is named, on r²SCAN+rVV10 structures that the learned potential PET-MAD searched, at 0 K with static nuclei. One-shot HSE06 is HSE06's energy and levels on r²SCAN+rVV10's orbitals, without self-consistency. The crystals' ionisation energies in HSE06, one-shot or self-consistent, against 9 from photoemission on oxides and GaN: 7% off on average (our mark is 10%), and 3 are too large in size; the changes between them are 71% off (mark 50%), and 24 of 27 go the right way. This missed our marks. A search with twice the effort, from another seed, found a lower form, by over 0.02 J/m², in 0 of 40 bare films that keep their phase. The largest gain was 0.00 J/m², or 0% of their mean surface energy. The records give the forms so found, but a film with no such start may have missed as much. One-shot gaps are wider than self-consistent ones by 10% in TiO2, 32% in CeO2, and within 5% of them in our other compounds that had both."], "members": [{"member": "at its crystal's own lattice", "r²SCAN+rVV10": 7.22, "one-shot HSE06": 7.95}, {"member": "with its lattice free", "r²SCAN+rVV10": 7.22, "one-shot HSE06": 7.95}], "agreement": {"margin": 0.05, "one-shot HSE06 against r²SCAN+rVV10": {"on_each_member's_sign": {"agree": 2, "disagree": 0}, "on_each_pair's_order": {"agree": 0, "disagree": 0, "too_close_to_tell": 1}, "mean_difference": 0.73, "mean_absolute_difference_as_percent_of_the_mean_size": 10.1, "mean_absolute_difference_in_changes_between_members_as_percent_of_their_mean_size": null}}}]}